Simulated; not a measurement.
{"formula": "Fe3PtAs4", "space_group": "Pm", "property": "magnetic ground state among collinear orders", "method": {"name": "r²SCAN", "program": "dft", "known_error": "On metals of V to Ni other than oxides and halides in our tests, it told rightly whether a magnet has a net moment or is an antiferromagnet in 82 of 96, made strong magnets' net moments 14% too large on average, and gave moments to 13 of 22 that have no magnetic order. Its competing phases and elements may have used any of our builds. Put on one zero, their energies agreed within 0.13 meV per atom in nine of ten, but about one magnetic run in fifty ended in another state."}, "notes": ["The moments are spins alone, and a site's is that within a sphere whose radius is about 0.4 of its atom's shortest bond.", "A label such as Fe1 counts that element's sites, in the structure's order.", "The values with spin–orbit coupling rest on a further run, with no atom moved and the spins started along c. All the others leave it out.", "Moments that are too large can reverse the polarisation's sign, as they do in iron.", "r²SCAN puts the magnetic metals Cr, Fe and Co too low in energy beside many of their compounds, so one that has been made can seem unstable, most of all where that element is among its competing phases.", "In our tests r²SCAN made most magnetic metals' net moments too large, a few by over half. A weak moment can be several times too large, and even a large one may not be real."], "caution": "Some of these results are doubtful; see the notes after them.", "structure": {"cell": {"a": 5.556, "b": 3.549, "c": 6.228, "beta": 89.74}, "sites": [["Fe", "1a", 0, 0, 0], ["Fe", "1a", 0.4997, 0, 0.898], ["Fe", "1b", 0.5133, 0.5, 0.5098], ["Pt", "1b", 0.0143, 0.5, 0.4061], ["As", "1a", 0.3165, 0, 0.2715], ["As", "1a", 0.7971, 0, 0.6289], ["As", "1b", 0.2189, 0.5, 0.788], ["As", "1b", 0.7046, 0.5, 0.1145]], "relaxed_in": "r²SCAN", "starting_structure": "a guess, made by putting other elements into another crystal's structure, and relaxing or resizing it with learned potentials"}, "values": {"magnetic_order": "ferrimagnetic", "kind_of_order_is_decided_in_this_method": false, "net_moment_μB_per_formula_unit": 2.22, "magnetisation_T": 0.21, "site_moments_μB": {"Fe1": -2.63, "Fe2": 2.44, "Fe3": 2.55, "As2": -0.03, "As3": -0.05}, "spin_polarisation_at_fermi_level_percent": -6, "with_spin_orbit": {"sizes_of_spin_moments_μB": {"Fe": {"from": 2.43, "to": 2.65}}, "net_spin_moment_μB_per_formula_unit": 2.16}, "without_it_on_the_same_k_points": {"sizes_of_spin_moments_μB": {"Fe": {"from": 2.43, "to": 2.65}}, "net_spin_moment_μB_per_formula_unit": 2.16}, "list_of_orders": [{"order": "spins opposed in all of the Fe1–Fe2 pairs at 2.86 Å, all of the Fe2–Fe3 pairs at 3.07 Å, all at 4.08 Å and none of the Fe1–Fe1 pairs at 6.21 Å", "energy_meV_per_magnetic_atom": 0}, {"order": "spins opposed in all of the Fe1–Fe2 pairs at 2.86 Å, none of the Fe2–Fe3 pairs at 3.07 Å, all at 4.08 Å and all of the Fe1–Fe1 pairs at 6.21 Å", "energy_meV_per_magnetic_atom": 4.5}, {"order": "the ground state's order (spins opposed in all of the Fe1–Fe2 pairs at 2.86 Å, none of the Fe2–Fe3 pairs at 3.07 Å, none at 4.08 Å and none of the Fe1–Fe1 pairs at 6.21 Å)", "energy_meV_per_magnetic_atom": 15.6}]}, "ground_state": {"method": "r²SCAN", "program": "dft", "energy_above_hull_meV_per_atom": 166}, "notes_on_the_results": {"notes": ["By their coarse meshes of k-points, the list's energies can be several meV off.", "The polarisation is averaged over about 0.1 eV, and is negative since it favours the minority spin.", "The magnetic order is undecided, since the lowest states are too close to rank with confidence. One of them has a net moment of 1.9 μB per formula unit, and the values are for another. Spins are opposed in all of the Fe1–Fe2 pairs at 2.85 Å and in none of the Fe2–Fe3 pairs at 3.00 Å.", "This is the lowest state found from 30 collinear starts. The list's distances and energies, per Fe, are from rougher runs with fewer k-points, on the structure relaxed from parallel spins. With the two compared states relaxed and with the full k-points, this state lies 1.7 meV per Fe below the state that parallel spins led to. The order that is lowest in the list ends 1.7 meV per Fe above this one. Some spins of a parallel start turned over by themselves, so there is no relaxed parallel state to compare with. The list leaves out further states, from +36 up.", "This order ends lower than in the list, after a relaxation that strains the crystal by up to 1.7% and shifts atoms by up to 0.08 Å."]}}